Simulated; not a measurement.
{"material": "amorphous Si₂₀S₅₃Te₂₇", "nominal_atomic_percent": {"S": 53.0, "Si": 20.0, "Te": 27.0}, "how_its_cells_were_made": "A learned potential (a NEP) cooled 6 melts of about 100 atoms (starting temperature 1200 K) at 0.7 K/ps, under 0.3 GPa, and another, PET-MAD, annealed them. VASP, in r²SCAN+rVV10 without spin, then relaxed each glass's atoms and volume at 0 K. The melts were cooled under a load, which was chosen to bring six trial glasses near their measured densities. So fast a quench leaves more disorder than a real glass has, and the composition may really crystallise or unmix.", "cells": 6, "density": {"method": "The volume that VASP's r²SCAN+rVV10 gave after the learned potential's quench.", "known_error": "It was about 4% under the measured density in 32 chalcogenide glasses and films.", "g_per_cm3": 3.16}, "thermal_conductivity": {"method": "Calculated by the harmonic theory of Allen and Feldman, in r²SCAN+rVV10 without spin, by our plane-wave PAW DFT code. That relaxed each cell's atoms again at its volume, to 0.003 eV/Å, and found its force constants by perturbation theory, at 300 eV and Γ. They were interpolated to 4×4×4 wavevectors, with the long-ranged forces of the Born charges. Those forces are left out in cells 4 and 6, and the levels there are smeared by 0.05 eV. A mode's diffusivity sums its couplings to the others by the heat flux, and we gave that sum's delta function a Gaussian's standard deviation of 0.56 to 0.58 meV, which is four spacings of the lower half of the modes. The modes have Bose–Einstein statistics, and the structure is frozen at every temperature. Anharmonicity, the long free paths of sound waves, any electrons' heat and a film's interfaces are left out.", "known_error": "It usually reads low, and it failed its check on changes. For about 35 chalcogenide glasses and films at room temperature, it gave a median of about 0.75 of the measured value, and 0.6 to 1.15 for eight in ten. Most bulk selenides read about 0.7, as did Ge₂Sb₂Te₅, the best-measured film, while one laboratory's films and two Te-rich glasses mostly read high. It followed the changes among bulk Ge–Ga–Se glasses, but among like tellurides it did worse than assuming none. Other temperatures are unchecked, and many such glasses soften or crystallise below 600 K.", "numerical_tests": "In tests on about ten chalcogenide cells, another k-point moved the value at 300 K by up to 4%, and the recommended 500 eV by about 1% at most. Leaving out the Born charges' forces lowered it by 2 to 6%. VASP's force constants, with our own sum, gave 7% more in one cell. Twice the atoms moved GeSe₂'s by −1 ± 3%.", "cautions": ["Some of these results are doubtful; see the notes after them."], "at_300_k_w_per_m_k": 0.158, "its_standard_error_over_the_cells": 0.008, "by_cell_at_300_k_w_per_m_k": {"1": 0.13, "2": 0.169, "3": 0.181, "4": 0.141, "5": 0.173, "6": 0.154}, "thermal_diffusivity_at_300_k_mm2_per_s": 0.132, "by_temperature_w_per_m_k": {"100 K": 0.13, "150 K": 0.142, "200 K": 0.15, "250 K": 0.155, "300 K": 0.158, "400 K": 0.162, "500 K": 0.164, "600 K": 0.165}, "notes_on_the_results": {"cautions": ["In cell 2, some interpolated modes away from Γ are imaginary, and are left out.", "In cells 2 and 3, halving or doubling the Gaussian changes the value at 300 K by 12 to 14%.", "Cell 4: Its response to a field was very uneven, or off by over 10% by the program's estimate, so it was run again without the field.", "Cell 6: Its response to a field was very uneven, or off by over 10% by the program's estimate, so it was run again without the field."]}}, "minimum_thermal_conductivity": {"method": "Cahill and Pohl's formula, for comparison, with the speeds of sound from Voigt's averages of VASP's r²SCAN+rVV10 elastic constants. For those a learned potential proposed how the ions follow a strain.", "known_error": "It reads high. For about 35 chalcogenides, the value at 300 K was a median 1.3 times the measured one, and 1.1 to 2.1 for eight in ten. Such cells' Young's moduli average about 14% under the measured ones, so the speeds are probably a little low.", "longitudinal_and_transverse_speeds_km_per_s": [2.38, 1.27], "at_300_k_w_per_m_k": 0.28, "at_high_temperature_w_per_m_k": 0.28}, "thermodynamics": {"method": "Our harmonic sums over the same r²SCAN+rVV10 modes of our DFT code, at constant volume.", "known_error": "They weren't checked against measurements. They leave out anharmonicity, expansion, the glass transition and the configurational entropy.", "heat_capacity_j_per_g_k": {"100 K": 0.235, "150 K": 0.294, "200 K": 0.334, "250 K": 0.361, "300 K": 0.379, "400 K": 0.401, "500 K": 0.413, "600 K": 0.42}, "vibrational_entropy_at_300_k_j_per_k_and_mole_of_atoms": 33.7, "zero_point_energy_mev_per_atom": 43.3}, "vibrations": {"method": "Our sums over the same harmonic r²SCAN+rVV10 modes and Allen–Feldman diffusivities of our DFT code, with the cells pooled. A participation ratio is 1 where all atoms share a mode's energy equally.", "known_error": "They weren't checked against measurements. In four cells of various glasses, VASP's wavenumbers agreed within about 5 cm⁻¹ (root mean square). So small a cell describes the lowest band poorly, and overstates a localised mode's participation ratio.", "columns": ["per cent of the modes", "their mean diffusivity in mm²/s", "per cent of the conductivity at 300 K", "their mean participation ratio at Γ", "per cent of the infrared intensity at Γ, by the Born charges of cells 1, 2, 3 and 5"], "by_wavenumber_per_cm": {"0 to 50": [13.8, 0.318, 38.3, 0.3, 0.7], "50 to 100": [17.1, 0.189, 28.0, 0.33, 1.8], "100 to 150": [13.0, 0.126, 13.9, 0.29, 2.6], "150 to 200": [12.6, 0.076, 7.9, 0.23, 2.2], "200 to 250": [7.0, 0.052, 2.9, 0.23, 2.5], "250 to 300": [4.1, 0.03, 0.9, 0.09, 4.0], "300 to 350": [4.9, 0.022, 0.8, 0.08, 4.5], "350 to 400": [3.9, 0.025, 0.7, 0.14, 0.9], "400 to 450": [7.2, 0.016, 0.7, 0.11, 3.3], "450 to 500": [3.6, 0.076, 1.5, 0.1, 38.8], "500 to 550": [4.1, 0.112, 2.4, 0.13, 21.7], "550 to 600": [6.6, 0.054, 1.7, 0.15, 15.4], "600 to 650": [2.2, 0.022, 0.2, 0.1, 1.6]}}, "dielectric_response": {"method": "Perturbation theory in r²SCAN+rVV10 by our DFT code, on one shifted k-point, with the ions' part from the harmonic modes at Γ. One soft mode can dominate that part in a cell, so these are medians over cells 1, 2, 3 and 5.", "known_error": "These weren't checked against measurements, and defect levels in a quenched cell's gap can inflate them. In 99 chalcogenide cells the electronic constant was a median 6% above that of a method in VASP, and the static one 9%. In cell 5, the program warned that the k-points may be too few for this response.", "electronic_dielectric_constant": 6.03, "static_dielectric_constant": 9.43, "mean_born_charges_e": {"S": -1.25, "Si": 2.55, "Te": 0.57}}, "run_times": ["r²SCAN+rVV10 relaxation, perturbation theory with a field and Allen–Feldman sums in our DFT code, 6 runs (100 atoms): 525 to 737 s each on 16 vCPUs (AMD EPYC).", "r²SCAN+rVV10 relaxation, perturbation theory and Allen–Feldman sums in our DFT code, 2 runs (100 atoms): 544 to 579 s each on 16 vCPUs (AMD EPYC)."]}